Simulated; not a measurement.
{"step": "CH2CH* → CH2C* + H*", "face": "Al₃Ta(110)", "about": "Part of a network of reactions for the thermal atomic layer deposition of Al3Ta on itself. The slab was cut from the crystal at rev-vdW-DF2's lattice (a = 3.846, c = 8.550 Å), and is 8.1 Å thick, with its lowest 57% of atoms held and Al outermost. In rev-vdW-DF2 it had the lowest surface energy of 23 endings of 9 low-index faces that aren't polar, each in its smallest cell, at chemical potentials midway between those of the film's equilibria with its two neighbouring solids. In rev-vdW-DF2's tests of this slab with Cl, CO and an adatom, a finer k-mesh than the energies' moved an energy of adsorption by up to 0.01 eV (0.7%), a wider cell (where the site was the same) by 0.01 eV (0.6%), and more held layers by 0.04 eV (2.3%), where the percentages are of those energies' mean size.", "method": "Plane-wave PAW DFT in our DFT code. rev-vdW-DF2 made the structures and vibrations, from starts that learned potentials proposed, and r²SCAN+rVV10, optB88-vdW and RPBE are single points on those structures. optB88-vdW is close kin to rev-vdW-DF2, so their agreement shows little, and RPBE has no dispersion, so it binds large fragments too weakly. A star marks what is adsorbed. Each fragment is alone in its cell on a clean face, where a film that grows is crowded and rough. Energies are electronic, with no zero-point energy unless they say so. The slab is Al66Ta18, with its lowest 48 atoms held, in a cell of 1.40 nm² by 25 Å, with a dipole correction. Its k-mesh is 2×2 shifted for structures and 3×3 for energies, which are extrapolated from a Gaussian smearing of 0.2 eV. Each energy had a search for lower electronic states. rev-vdW-DF2's also tested for a magnet, and the other methods have spin only where it found one. Wavenumbers are with the slab held still, so by the reduced mass the stretch of a bond to one of its atoms is too low, by up to about half where that atom is much the lighter. Reactants and products are each at their lowest found, and apart, from runs that aren't among those timed here. Atoms count as bonded within 1.22 times the sum of their covalent radii plus 0.1 Å, and hollows of different stacking aren't told apart.", "search": "The learned potential PET-MAD began 18 scans and 40 guesses with the bonds half made, and refined the lowest, which it also tried at 24 other places. Another learned potential climbed from 32 copies of the lowest tops. DFT tried 1 of the lowest paths, and a lower one may exist. Moves between sites and conformers are taken to be faster than the step. One calculator jumped between all these structures, which is the likely cause of any warning on its trajectory's energy.", "known_errors": ["Against 15 barriers of small molecules on Ru, Rh, Ir and NiAl, derived from measurements (three are those of functionals that match molecular beams, one of them RPBE), the mean absolute error was 0.41 eV (46% of the mean size) in rev-vdW-DF2, 0.50 (55%) in r²SCAN+rVV10, 0.35 (39%) in optB88-vdW and 0.16 (18%) in RPBE. On average rev-vdW-DF2 put the 7 from the gas 0.56 eV (77%) too low, the 5 splittings on the surface 0.29 eV (31%) too low and the 3 recombinations 0.28 eV (22%) too high. In rev-vdW-DF2, 29 differences between them of over 0.2 eV (0.87 on average) were 58% off, and 86% had the right sign. So rev-vdW-DF2 missed our pass mark (0.2 eV and 25%, with differences under 50% off and 85% right in sign). RPBE met it. Trends between faces are barely tested. No measured case had a halogen, a precursor or a large ligand, or was on Mo or a silicide.", "A random 162 steps were searched again on PET-MAD alone, about three times as hard and from another seed. In rev-vdW-DF2 its top was over 0.1 eV lower (about 14% of a typical barrier) in 24, and that much higher in 11. Only 10 of the lower ones were converged saddles that lead to the products, and those were at most 0.5 eV lower.", "As a test of the program alone, VASP made r²SCAN+rVV10 single points on the same structures for 1099 steps of smaller fragments without spin. Its barriers differed from our DFT code's by a mean 0.004 eV (0.6% of their mean size), and by at most 0.03."], "outcome": "The top is a saddle that was converged on DFT's forces, with a negative curvature along its mode. DFT relaxations from its two sides gave the structures before and after it. Those could stop at 0.05 eV/Å, so either may be a shelf and no true minimum.", "top_above_the_reactants_eV": {"rev-vdW-DF2": 0.75, "r²SCAN+rVV10": 0.79, "optB88-vdW": 0.82, "RPBE": 1.0, "range": "0.25 eV, 30% of their mean size (0.07 eV without RPBE)"}, "reaction_energy_eV": {"rev-vdW-DF2": 0.37, "r²SCAN+rVV10": 0.43, "optB88-vdW": 0.37, "RPBE": 0.64, "range": "0.27 eV, 60% of their mean size (0.06 eV without RPBE)", "signs": "agree"}, "rates": {"about": "By transition-state theory, at kT/h over the highest in free energy of the top and the two sides, with no tunnelling, diffusion or count of equivalent paths. Where two fragments meet, a constant is per site, and is to be multiplied by both coverages. The adsorbate's atoms vibrate harmonically on a rigid slab, with imaginary modes and those under 50 cm⁻¹ raised to that, which understates the entropy of what is loosely bound.", "°C": [200, 300, 400], "forward": {"rev-vdW-DF2_zero_point_change_to_the_top_eV": -0.17, "rev-vdW-DF2_prefactor_over_the_top_at_300_°C_per_s": "3.0e+12", "log10_rate_constant_per_s": {"rev-vdW-DF2": [6.2, 7.4, 8.2], "r²SCAN+rVV10": [5.8, 7.0, 7.9], "optB88-vdW": [5.5, 6.8, 7.6], "RPBE": [3.6, 5.2, 6.3], "range": [2.6, 2.2, 1.9], "range_without_RPBE": [0.7, 0.6, 0.6]}}, "backward": {"rev-vdW-DF2_zero_point_change_to_the_top_eV": -0.03, "rev-vdW-DF2_prefactor_over_the_top_at_300_°C_per_s": "9.7e+12", "log10_rate_constant_per_s": {"rev-vdW-DF2": [9.3, 10.0, 10.5], "r²SCAN+rVV10": [9.4, 10.1, 10.6], "optB88-vdW": [8.5, 9.3, 9.9], "RPBE": [9.5, 10.1, 10.6], "range": [1.0, 0.8, 0.7], "range_without_RPBE": [0.9, 0.8, 0.7]}}}, "in_rev-vdW-DF2": {"apart": {"CH2CH*": "C to 2 Al; C to 1 Al", "CH2C*": "C to 2 Al and 1 Ta; C to 1 Ta", "H*": "H to 2 Al"}, "along_the_path": {"before": {"eV_against_the_top_on_the_structures_mesh": -0.28, "parting_C1–H2_Å": 1.16, "bonded": "C to 2 Al and 1 Ta; H to 1 Ta; C to 1 Al"}, "top": {"eV_against_the_top_on_the_structures_mesh": 0.0, "parting_C1–H2_Å": 1.65, "bonded": "C to 2 Al and 1 Ta; H to 1 Al and 1 Ta; C to 1 Al"}, "after": {"eV_against_the_top_on_the_structures_mesh": -0.15, "parting_C1–H2_Å": 2.32, "bonded": "C to 2 Al and 1 Ta; H to 2 Al and 1 Ta; C to 1 Al"}}, "at_the_top": {"bonds_to_the_slab_Å": {"C1–Al(s)": [1.95, 2.07], "C1–Ta(s)": [2.25], "H2–Ta(s)": [1.85], "H2–Al(s)": [2.02], "C3–Al(s)": [2.18]}, "own_bonds_Å": {"C1–C3": 1.4, "C3–H4": 1.1, "C3–H5": 1.1}, "bader_charge_e": -2.05, "bader_charges_e": {"C1": -1.34, "H2": -0.41, "C3": -0.34, "H4": 0.01, "H5": 0.03}, "work_function_eV": {"clean": 4.01, "with_it": 3.93}, "d_band_centre_of_the_bonded_atoms_when_clean_eV": 0.47, "largest_move_of_a_slab_atom_Å": 0.22, "wavenumbers_cm-1": "690i 197 257 320 383 482 515 644 818 1019 1258 1427 1552 2918 3030", "structure_Å": "C1 0.00 0.00 0.81; H2 -0.39 -1.59 0.59; C3 0.87 0.12 1.91; H4 1.62 -0.66 2.11; H5 0.65 0.79 2.75; Ta(s) 0.08 -1.11 -1.14; Al(s) -1.43 1.11 0.10; Al(s) 1.62 1.08 0.10; Al(s) -1.26 -3.32 0.00"}}, "run_times": ["a search for a fragment's poses with the learned potential PET-MAD (89 atoms): 142 s on 16 vCPUs (AMD EPYC).", "a search for a step's saddles with the learned potential PET-MAD (89 atoms): 1,537 s on 16 vCPUs (Intel Xeon).", "rev-vdW-DF2 search for a saddle and its ends in our DFT code, with the learned potential PET-MAD choosing the steps (89 atoms): 280 s on 16 vCPUs (AMD EPYC).", "rev-vdW-DF2 relaxation of a slab in our DFT code (84 atoms): 35 s on 16 vCPUs (AMD EPYC).", "rev-vdW-DF2 single point on a slab in our DFT code, with a search for lower electronic states, 3 runs (84 to 89 atoms): 18 to 336 s each on 16 vCPUs (AMD EPYC).", "r²SCAN+rVV10 single point on a slab in our DFT code, with a search for lower electronic states, 2 runs (84 to 89 atoms): 126 to 146 s each on 16 vCPUs (AMD EPYC).", "optB88-vdW single point on a slab in our DFT code, with a search for lower electronic states, 2 runs (84 to 89 atoms): 29 to 45 s each on 16 vCPUs (AMD EPYC).", "RPBE single point on a slab in our DFT code, with a search for lower electronic states, 2 runs (84 to 89 atoms): 28 to 98 s each on 16 vCPUs (AMD EPYC, Intel Xeon).", "searches for saddles and their ends with a learned potential, and not DFT (89 atoms): 13 s on one shared H100.", "rev-vdW-DF2 force constants of an adsorbate by finite differences in our DFT code (89 atoms): 601 s on 16 vCPUs (AMD EPYC)."]}